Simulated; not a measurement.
{"material": "amorphous SiO₂/largely crystalline HfO₂ with an oxide layer of 50% Ag and 50% Y, at 10.9×10¹⁴ cations/cm²", "family": "thinner and thicker dipole layers between amorphous silica and largely crystalline hafnia", "design": {"dopant": "Ag", "codopant": "Y", "share": 50, "cations": 12}, "added_cations_1e14_per_cm2": {"Ag": 5.44, "Y": 5.44}, "method": "Learned potentials made this structure. NEP89 quenched the two films, and PET-MAD relaxed them, and then, with every mass set to 25 u, melted the middle of the stack at 5000 K, held it at 3200 K for 4.5 ps, cooled it to 1400 K in 9 ps and then to 100 K, and relaxed it. r²SCAN at 500 eV (PAW, Γ point, dipole correction) then relaxed it for up to 12 steps, towards 0.12 eV/Å. Atoms tagged 0 stayed where the potentials put them, and those tagged 2 moved as one body. The undoped stacks' and crystalline oxides' values were calculated beforehand in the DFT code, with the same PAW files. A threshold shift is the vacuum step of a blank, which is the same stack with a layer of HfO₂, less this stack's. The blank's layer has as many cations as this one. What HSE06 adds to the blank is taken from a blank with eight. No cell was tested for whether bonds still join the silica to the hafnia.", "check_against_measurements": "At this dose the method failed its check. With La, Al and Y, mean shifts from the blank were 0.37 V off, where predicting no shift gives 0.29, though the three came out in the measured order. From the stack with no layer, which wasn't the check's zero, they were 0.20 V off. The measured values were interpolated or scaled from other doses, and the other elements and quantities are unchecked at this one. No measured shift was compared for Ag. Measured with Y alone, in other stacks: −0.14 V for 0.1 nm of its oxide, and −0.22 V for 0.7 nm (Zheng et al., IEEE Transactions on Electron Devices, 2022).", "limits": "There is no silicon channel, gate metal or fixed charge, and the layer was put at the interface by hand. The potentials have no explicit long-range electrostatics. PET-MAD's energies favour large dipoles more than r²SCAN's do, so it probably exaggerates differences between layers. The slab's free faces can set its gap. The melt's height is fixed by an assumed volume for each oxide, which the added thickness mostly repeats.", "note": "This is one small glass. Its step scatters from glass to glass by 0.6 to 1.2 V, depending on the layer, so only the mean of many is a prediction. A state's shares are as the DFT code divides it among the atoms, and another division would give other shares.", "zero_of_the_shifts": "The blank only adds HfO₂ to HfO₂, which should shift nothing, yet its vacuum step lies 0.41 ± 0.05 V from that of the stack with no layer, for an unknown cause. So the zero of these shifts is unsure by about that much, and those from the blank were mostly more negative than the measured ones.", "threshold_shift_of_all_cells_V": {"mean": -1.019, "standard_error": 0.088, "cells": 117, "mean_from_the_stack_with_no_layer": -0.579}, "r2SCAN": {"vacuum_step_hafnia_less_silica_eV": 0.392, "slab_gap_eV": 2.446, "highest_filled_state_shares": {"O": 0.43, "Si": 0.02, "Hf": 0.01, "Y": 0.01, "Ag": 0.54}, "lowest_empty_state_shares": {"O": 0.45, "Si": 0.03, "Hf": 0.02, "Y": 0.04, "Ag": 0.45}, "threshold_shift_V": -1.942, "largest_force_left_eV_per_angstrom": 0.104, "dopants": {"Ag": {"effective_coordination_number": 2.62, "oxygen_bond_angstrom": 2.239, "share_of_its_oxygens_on_Si": 0.64, "share_of_its_oxygens_on_Hf": 0.29}, "Y": {"effective_coordination_number": 4.83, "oxygen_bond_angstrom": 2.22, "share_of_its_oxygens_on_Si": 0.38, "share_of_its_oxygens_on_Hf": 0.62}}, "Si_O_Si_bridges": 42, "oxygens_on_one_Si": 12, "O_O_bonds": 0}, "structure_from_the_learned_potentials": {"cell_angstrom": [10.5, 10.5, 30.0], "elements": "O Si O Si O O O Si O O Si Si O O Si Si O Si O Si O O O O O O Si O O Si Si O Si O O O O O O O O O Si O Si Si Si Si O O O O O O O O Si Si O O O O Si Si O O Si O O O O Si O O Hf O Hf O O O O O O O Hf Hf O Hf O O O O O O O O O O O Hf O Hf O O O Hf Hf O Hf O Hf O O O O Hf O O O O O Hf Hf Hf O Hf O Hf O O O O O Hf Hf O Hf Hf Hf O Hf O Hf O O O Y Y O O O O Ag Ag Y O Ag Y Y Ag Ag O Y O O Ag O O", "tags": "100110101110011100010110001110011100100000011001011110001000101100111110121121111111111222122111222222212111222122212121222111112221211222211122111111111111111111111111", "positions_angstrom": [[7.22, 3.033, 11.898], [8.084, 5.656, 6.591], [2.458, 1.23, 7.787], [0.068, 1.003, 12.256], [4.305, 6.212, 9.911], [4.621, 7.228, 5.496], [2.379, 3.107, 9.859], [8.967, 0.831, 7.175], [3.359, 0.607, 14.626], [5.72, 8.252, 10.506], [3.015, 3.496, 11.318], [7.81, 8.662, 6.792], [7.625, 8.585, 8.425], [8.355, 6.6, 10.63], [4.997, 6.961, 11.18], [6.575, 9.201, 9.544], [8.011, 5.58, 8.219], [2.859, 3.557, 5.758], [8.404, 7.239, 6.264], [7.756, 6.677, 12.125], [5.014, 1.647, 7.234], [7.94, 8.295, 12.548], [8.563, 5.976, 13.3], [6.356, 9.006, 6.16], [0.539, 3.223, 7.955], [4.599, 8.04, 7.959], [5.774, 2.433, 11.42], [2.376, 4.883, 11.925], [10.12, 4.902, 19.398], [5.016, 5.669, 5.91], [3.93, 6.607, 8.385], [7.41, 10.162, 10.608], [1.229, 7.369, 9.229], [3.79, 7.166, 12.244], [9.648, 1.973, 6.226], [4.716, 5.544, 7.488], [0.581, 0.579, 10.74], [10.43, 6.488, 8.943], [6.643, 5.344, 5.826], [5.637, 10.237, 8.749], [2.336, 6.854, 8.143], [2.965, 3.714, 7.369], [6.07, 1.26, 8.381], [6.191, 6.257, 12.022], [2.479, 1.645, 13.755], [10.417, 3.417, 6.437], [4.815, 8.59, 6.43], [8.49, 9.495, 11.632], [9.85, 0.458, 8.47], [9.587, 9.014, 10.55], [7.892, 0.435, 16.991], [2.733, 2.208, 12.249], [1.681, 7.141, 10.743], [3.967, 4.629, 5.163], [7.546, 1.38, 7.733], [0.984, 8.976, 9.035], [6.645, 1.059, 17.719], [3.644, 0.997, 6.645], [3.87, 9.921, 6.215], [9.304, 4.615, 6.206], [4.632, 3.599, 11.237], [1.226, 3.705, 5.454], [9.07, 5.758, 9.449], [2.265, 6.537, 12.13], [8.76, 9.914, 6.387], [3.258, 1.998, 5.398], [10.499, 10.018, 9.663], [5.377, 1.175, 12.274], [6.214, 2.147, 9.748], [9.391, 4.309, 10.003], [9.202, 0.116, 12.549], [2.073, 2.758, 8.322], [6.509, 4.966, 19.38], [3.11, 9.082, 23.015], [6.798, 6.583, 20.702], [4.859, 7.397, 21.095], [1.357, 7.968, 23.301], [0.079, 7.33, 18.889], [8.26, 10.483, 20.654], [4.797, 10.232, 20.893], [10.078, 2.459, 19.259], [8.409, 7.711, 21.154], [4.876, 2.377, 20.992], [1.356, 7.026, 13.354], [3.108, 1.088, 20.658], [2.971, 6.424, 20.741], [3.012, 2.283, 18.917], [10.108, 0.055, 24.404], [8.357, 4.153, 24.83], [4.856, 4.152, 24.837], [1.264, 4.403, 17.63], [8.359, 1.347, 24.779], [1.36, 9.407, 24.827], [4.28, 9.103, 17.171], [2.975, 7.7, 19.193], [1.324, 5.244, 21.041], [10.107, 9.083, 23.014], [8.356, 9.405, 24.829], [4.857, 6.596, 24.78], [3.109, 5.302, 24.406], [10.105, 1.306, 22.819], [3.11, 0.052, 24.406], [1.354, 6.597, 24.772], [8.246, 2.47, 21.181], [1.354, 1.348, 24.776], [9.964, 0.961, 20.59], [8.397, 3.77, 19.573], [8.359, 5.227, 21.01], [6.608, 0.053, 24.406], [3.11, 3.833, 23.015], [8.356, 2.717, 23.304], [1.287, 7.777, 21.181], [6.604, 3.834, 23.016], [3.109, 1.306, 22.824], [4.858, 9.404, 24.833], [1.452, 3.772, 19.569], [6.602, 6.556, 22.824], [5.008, 5.05, 16.919], [6.605, 9.084, 23.014], [1.515, 2.456, 21.162], [10.107, 6.555, 22.819], [8.356, 7.968, 23.303], [6.606, 5.302, 24.408], [1.282, 9.007, 19.474], [3.367, 4.823, 19.658], [10.088, 6.421, 20.754], [6.358, 7.606, 18.949], [9.93, 0.232, 16.668], [1.36, 4.155, 24.829], [3.109, 6.556, 22.822], [4.861, 1.347, 24.782], [6.94, 2.255, 18.881], [8.359, 6.594, 24.773], [10.122, 5.821, 17.495], [4.736, 8.902, 19.209], [10.109, 3.831, 23.014], [4.858, 7.966, 23.305], [1.359, 2.717, 23.302], [10.108, 5.303, 24.403], [2.238, 3.02, 14.592], [6.545, 0.953, 20.715], [10.361, 10.212, 18.679], [4.857, 2.716, 23.306], [6.606, 1.308, 22.822], [1.236, 10.423, 20.921], [5.389, 1.691, 16.865], [4.869, 3.569, 18.76], [3.317, 0.621, 17.019], [8.727, 7.024, 16.554], [1.1, 0.766, 13.454], [2.943, 10.21, 19.062], [10.427, 9.193, 15.543], [2.06, 9.066, 14.504], [10.134, 4.428, 13.055], [0.556, 3.202, 15.958], [10.08, 2.5, 12.025], [3.699, 4.132, 15.618], [6.889, 6.127, 17.372], [8.611, 2.494, 10.368], [8.097, 2.428, 13.941], [4.058, 7.032, 16.775], [9.481, 1.862, 15.46], [9.863, 7.255, 14.645], [1.231, 1.184, 16.703], [5.998, 0.023, 18.802], [5.639, 1.278, 14.454], [8.481, 4.593, 17.589], [0.138, 5.45, 15.548]]}, "structure_after_r2SCAN": {"cell_angstrom": [10.5, 10.5, 30.0], "elements": "O Si O Si O O O Si O O Si Si O O Si Si O Si O Si O O O O O O Si O O Si Si O Si O O O O O O O O O Si O Si Si Si Si O O O O O O O O Si Si O O O O Si Si O O Si O O O O Si O O Hf O Hf O O O O O O O Hf Hf O Hf O O O O O O O O O O O Hf O Hf O O O Hf Hf O Hf O Hf O O O O Hf O O O O O Hf Hf Hf O Hf O Hf O O O O O Hf Hf O Hf Hf Hf O Hf O Hf O O O Y Y O O O O Ag Ag Y O Ag Y Y Ag Ag O Y O O Ag O O", "tags": "100110101110011100010110001110011100100000011001011110001000101100111110121121111111111222122111222222212111222122212121222111112221211222211122111111111111111111111111", "positions_angstrom": [[7.243, 3.207, 11.802], [8.084, 5.656, 6.591], [2.458, 1.23, 7.787], [0.016, 0.978, 12.256], [4.301, 6.184, 9.894], [4.621, 7.228, 5.496], [2.376, 3.085, 9.845], [8.967, 0.831, 7.175], [3.369, 0.354, 14.457], [5.675, 8.228, 10.486], [3.014, 3.412, 11.313], [7.81, 8.662, 6.792], [7.625, 8.585, 8.425], [8.325, 6.577, 10.581], [4.976, 6.925, 11.175], [6.55, 9.179, 9.544], [8.011, 5.58, 8.219], [2.859, 3.557, 5.758], [8.404, 7.239, 6.264], [7.744, 6.608, 12.084], [5.014, 1.647, 7.234], [7.952, 8.225, 12.524], [8.547, 5.838, 13.196], [6.356, 9.006, 6.16], [0.539, 3.223, 7.955], [4.599, 8.04, 7.959], [5.824, 2.523, 11.397], [2.354, 4.789, 11.91], [9.988, 4.587, 19.207], [5.016, 5.669, 5.91], [3.93, 6.607, 8.385], [7.373, 10.114, 10.619], [1.228, 7.365, 9.231], [3.765, 7.083, 12.237], [9.648, 1.973, 6.226], [4.716, 5.544, 7.488], [0.509, 0.602, 10.718], [10.43, 6.488, 8.943], [6.643, 5.344, 5.826], [5.637, 10.237, 8.749], [2.336, 6.854, 8.143], [2.965, 3.714, 7.369], [6.07, 1.26, 8.381], [6.172, 6.224, 11.996], [2.515, 1.424, 13.624], [10.417, 3.417, 6.437], [4.815, 8.59, 6.43], [8.464, 9.46, 11.634], [9.85, 0.458, 8.47], [9.573, 9.002, 10.549], [7.799, 0.18, 16.825], [2.778, 2.037, 12.126], [1.693, 7.093, 10.728], [3.967, 4.629, 5.163], [7.546, 1.38, 7.733], [0.984, 8.976, 9.035], [6.529, 0.798, 17.52], [3.644, 0.997, 6.645], [3.87, 9.921, 6.215], [9.304, 4.615, 6.206], [4.618, 3.613, 11.216], [1.226, 3.705, 5.454], [9.082, 5.736, 9.439], [2.247, 6.443, 12.111], [8.76, 9.914, 6.387], [3.258, 1.998, 5.398], [10.479, 10.007, 9.663], [5.518, 1.278, 12.309], [6.219, 2.143, 9.741], [9.433, 4.282, 9.946], [9.131, 0.127, 12.517], [2.073, 2.758, 8.322], [6.375, 4.681, 19.184], [2.955, 8.753, 22.801], [6.653, 6.277, 20.504], [4.703, 7.096, 20.876], [1.202, 7.638, 23.086], [-0.052, 7.026, 18.685], [8.105, 10.185, 20.39], [4.667, 9.913, 20.688], [9.934, 2.146, 19.013], [8.26, 7.398, 20.932], [4.735, 2.071, 20.78], [1.308, 6.886, 13.316], [2.965, 0.775, 20.457], [2.824, 6.125, 20.533], [2.9, 1.978, 18.717], [9.953, -0.274, 24.189], [8.202, 3.823, 24.615], [4.701, 3.822, 24.623], [1.167, 4.154, 17.465], [8.204, 1.017, 24.564], [1.205, 9.077, 24.613], [4.109, 8.798, 16.96], [2.836, 7.389, 18.968], [1.182, 4.936, 20.84], [9.952, 8.753, 22.8], [8.201, 9.075, 24.615], [4.702, 6.266, 24.566], [2.954, 4.973, 24.191], [9.95, 0.976, 22.604], [2.955, -0.278, 24.192], [1.2, 6.267, 24.558], [8.119, 2.158, 20.965], [1.199, 1.018, 24.562], [9.818, 0.663, 20.374], [8.263, 3.472, 19.371], [8.22, 4.92, 20.806], [6.453, -0.276, 24.191], [2.955, 3.503, 22.8], [8.201, 2.387, 23.089], [1.143, 7.463, 20.963], [6.449, 3.504, 22.802], [2.954, 0.976, 22.609], [4.703, 9.074, 24.618], [1.328, 3.474, 19.393], [6.447, 6.227, 22.609], [4.934, 4.794, 16.765], [6.45, 8.755, 22.799], [1.351, 2.13, 20.94], [9.952, 6.225, 22.605], [8.201, 7.638, 23.089], [6.451, 4.972, 24.193], [1.147, 8.707, 19.274], [3.239, 4.516, 19.483], [9.939, 6.115, 20.552], [6.216, 7.326, 18.752], [9.851, 0.047, 16.527], [1.205, 3.825, 24.615], [2.954, 6.226, 22.608], [4.706, 1.017, 24.568], [6.817, 1.967, 18.69], [8.204, 6.264, 24.559], [10.0, 5.513, 17.318], [4.593, 8.59, 19.016], [9.954, 3.501, 22.8], [4.703, 7.636, 23.09], [1.204, 2.387, 23.088], [9.954, 4.973, 24.188], [2.285, 2.803, 14.445], [6.397, 0.646, 20.51], [10.246, 9.935, 18.482], [4.702, 2.386, 23.092], [6.451, 0.978, 22.608], [1.087, 10.105, 20.724], [5.313, 1.482, 16.64], [4.746, 3.283, 18.596], [3.26, 0.354, 16.88], [8.635, 6.758, 16.376], [1.085, 0.63, 13.374], [2.804, 9.905, 18.876], [10.365, 9.033, 15.392], [2.096, 8.834, 14.548], [10.349, 4.368, 13.181], [0.585, 2.945, 15.786], [10.077, 2.496, 12.07], [3.768, 3.888, 15.389], [6.772, 5.876, 17.181], [8.659, 2.489, 10.405], [8.051, 2.566, 13.949], [3.852, 6.738, 16.534], [9.417, 1.711, 15.355], [9.79, 7.104, 14.566], [1.192, 0.938, 16.524], [5.774, -0.225, 18.542], [5.552, 1.457, 14.423], [8.343, 4.332, 17.396], [0.074, 5.206, 15.36]]}, "run_times": ["melt and quench of 2 cells with the learned potential PET-MAD, 64 runs (168 atoms): 2,908 to 5,626 s each on 4 vCPUs (AMD EPYC, Intel Xeon).", "r²SCAN relaxation, 120 runs (168 atoms): 112 to 866 s each on 16 vCPUs (AMD EPYC, Intel Xeon).", "HSE06 single point, 4 runs (168 atoms): 666 to 1,757 s each on 16 vCPUs (AMD EPYC, Intel Xeon)."]}